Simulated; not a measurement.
{"series": "O K edges: perfect cells of amorphous In–Ga–Zn oxides with In:Ga = 1:3", "what_changes": "Zn's share of the cations, and the rate of cooling where the members' names differ in it", "about": "These values are gathered from the members' own records, and the series may have further members that aren't given here. A pair of members is compared in the methods that have both. The methods disagree on it if two put it in opposite orders, each by more than any stated margin, and it's otherwise too close to tell if one is within that margin. Signs are counted likewise. A percentage is null where the mean size is within the margin. Agreement between methods doesn't show that they're right.", "quantities": [{"quantity": "the mean over a film of the edge of an O drawn at random, in eV", "methods_and_checks": ["Plane-wave PAW DFT in VASP 6.6.1, with the potentials In_d, Ga_d_GW, Zn, O and H, at 450 eV, in a periodic amorphous cell of about 72 metal atoms, made self-consistent at the one k-point (¼, ¼, ¼). Each run begins with a rough one in PBEsol, which in a charged cell gives a BRMIX warning, as it starts from neutral atoms. Every run is a single point at a structure that r²SCAN relaxed in our DFT code, in a cell that a learned potential had quenched. The O K edge is the absorption of X-rays by one O's 1s electron, in the dipole approximation, as the mean of three polarisations. The cell is made self-consistent, without spin, with a whole 1s electron or half of one taken from that O and from the cell, in the meta-GGA r²SCAN or LAK. With that density held, the empty levels are found at four special k-points. A line's energy is its level, plus the cost in total energy of the whole hole in the same functional, plus one constant for each method, which puts crystalline ZnO's highest peak at 537.6 eV, the median of seven published spectra, which span 1.1 eV. Lines are Gaussians, 1 eV wide at half height, and there are no vibrations or excitations of a second electron. Everything is for 528 to 548 eV. The edge is where the cross-section first reaches 0.25 Mb, the mean energy is weighted by it, and a peak is a maximum that stands out by 3% of the highest. An initial-state shift is the depth of r²SCAN's 1s level with no hole, less the mean in the perfect cell. The O were drawn at random. In, Ga and Zn count as bonded to O within 2.65, 2.35 and 2.5 Å, and to H within 2.45, 2.2 and 2.25, and H to O within 1.3. At three sites in r²SCAN with a whole hole, a 3×3×3 mesh in place of the four k-points changed the cross-section by 1% on average, and moved the edge and peaks by at most 0.1 eV, though a faint peak can come or go. No larger cell was tried, and no second code has repeated a spectrum. Six measured peaks of crystalline β-Ga₂O₃, In₂O₃ and Mg(OH)₂ were compared with our nearest ones. On the scale that we had fixed beforehand, from the highest peaks of ZnO and MgO, r²SCAN's with a whole hole were 1.0 eV off on average, or 30% of the peaks' spacing, which misses our bar of 15%. That matched different peaks of MgO, so after seeing the spectra we set the scale here on ZnO alone. On it the miss is 0.5 eV (15%) with a whole hole in either functional, which is no fresh test. Half a hole does as well on the oxides, but gives no separate first peak in the hydroxide. The heights weren't checked, and we found no measured spectrum of a film like these or of a defect. The methods share their atoms, so they can agree on a difference that is only the sample's scatter."], "members": [{"member": "In:Ga:Zn = 1:3:2, cooled at 10 K/ps", "note": "Over 64 values, with a standard error of about 0.06.", "r²SCAN, whole hole": 532.41, "r²SCAN, half a hole": 532.43, "LAK, whole hole": 532.34}, {"member": "In:Ga:Zn = 1:3:6, cooled at 10 K/ps", "note": "Over 64 values, with a standard error of about 0.06.", "r²SCAN, whole hole": 532.27, "r²SCAN, half a hole": 532.2, "LAK, whole hole": 532.19}], "agreement": {"margin": 0.08, "all methods": {"on_each_member's_sign": {"agree": 2, "disagree": 0}, "on_each_pair's_order": {"agree": 1, "disagree": 0}}, "r²SCAN, half a hole against r²SCAN, whole hole": {"on_each_member's_sign": {"agree": 2, "disagree": 0}, "on_each_pair's_order": {"agree": 1, "disagree": 0}, "mean_difference": -0.025, "mean_absolute_difference_as_percent_of_the_mean_size": 0.0, "mean_absolute_difference_in_changes_between_members_as_percent_of_their_mean_size": 64.3}, "LAK, whole hole against r²SCAN, whole hole": {"on_each_member's_sign": {"agree": 2, "disagree": 0}, "on_each_pair's_order": {"agree": 1, "disagree": 0}, "mean_difference": -0.075, "mean_absolute_difference_as_percent_of_the_mean_size": 0.0, "mean_absolute_difference_in_changes_between_members_as_percent_of_their_mean_size": 7.1}}}, {"quantity": "the mean over a film of the mean energy of an O drawn at random, in eV", "methods_and_checks": ["Plane-wave PAW DFT in VASP 6.6.1, with the potentials In_d, Ga_d_GW, Zn, O and H, at 450 eV, in a periodic amorphous cell of about 72 metal atoms, made self-consistent at the one k-point (¼, ¼, ¼). Each run begins with a rough one in PBEsol, which in a charged cell gives a BRMIX warning, as it starts from neutral atoms. Every run is a single point at a structure that r²SCAN relaxed in our DFT code, in a cell that a learned potential had quenched. The O K edge is the absorption of X-rays by one O's 1s electron, in the dipole approximation, as the mean of three polarisations. The cell is made self-consistent, without spin, with a whole 1s electron or half of one taken from that O and from the cell, in the meta-GGA r²SCAN or LAK. With that density held, the empty levels are found at four special k-points. A line's energy is its level, plus the cost in total energy of the whole hole in the same functional, plus one constant for each method, which puts crystalline ZnO's highest peak at 537.6 eV, the median of seven published spectra, which span 1.1 eV. Lines are Gaussians, 1 eV wide at half height, and there are no vibrations or excitations of a second electron. Everything is for 528 to 548 eV. The edge is where the cross-section first reaches 0.25 Mb, the mean energy is weighted by it, and a peak is a maximum that stands out by 3% of the highest. An initial-state shift is the depth of r²SCAN's 1s level with no hole, less the mean in the perfect cell. The O were drawn at random. In, Ga and Zn count as bonded to O within 2.65, 2.35 and 2.5 Å, and to H within 2.45, 2.2 and 2.25, and H to O within 1.3. At three sites in r²SCAN with a whole hole, a 3×3×3 mesh in place of the four k-points changed the cross-section by 1% on average, and moved the edge and peaks by at most 0.1 eV, though a faint peak can come or go. No larger cell was tried, and no second code has repeated a spectrum. Six measured peaks of crystalline β-Ga₂O₃, In₂O₃ and Mg(OH)₂ were compared with our nearest ones. On the scale that we had fixed beforehand, from the highest peaks of ZnO and MgO, r²SCAN's with a whole hole were 1.0 eV off on average, or 30% of the peaks' spacing, which misses our bar of 15%. That matched different peaks of MgO, so after seeing the spectra we set the scale here on ZnO alone. On it the miss is 0.5 eV (15%) with a whole hole in either functional, which is no fresh test. Half a hole does as well on the oxides, but gives no separate first peak in the hydroxide. The heights weren't checked, and we found no measured spectrum of a film like these or of a defect. The methods share their atoms, so they can agree on a difference that is only the sample's scatter."], "members": [{"member": "In:Ga:Zn = 1:3:2, cooled at 10 K/ps", "note": "Over 64 values, with a standard error of about 0.03.", "r²SCAN, whole hole": 538.68, "r²SCAN, half a hole": 539.06, "LAK, whole hole": 538.64}, {"member": "In:Ga:Zn = 1:3:6, cooled at 10 K/ps", "note": "Over 64 values, with a standard error of about 0.03.", "r²SCAN, whole hole": 538.59, "r²SCAN, half a hole": 538.92, "LAK, whole hole": 538.54}], "agreement": {"margin": 0.04, "all methods": {"on_each_member's_sign": {"agree": 2, "disagree": 0}, "on_each_pair's_order": {"agree": 1, "disagree": 0}}, "r²SCAN, half a hole against r²SCAN, whole hole": {"on_each_member's_sign": {"agree": 2, "disagree": 0}, "on_each_pair's_order": {"agree": 1, "disagree": 0}, "mean_difference": 0.355, "mean_absolute_difference_as_percent_of_the_mean_size": 0.1, "mean_absolute_difference_in_changes_between_members_as_percent_of_their_mean_size": 55.6}, "LAK, whole hole against r²SCAN, whole hole": {"on_each_member's_sign": {"agree": 2, "disagree": 0}, "on_each_pair's_order": {"agree": 1, "disagree": 0}, "mean_difference": -0.045, "mean_absolute_difference_as_percent_of_the_mean_size": 0.0, "mean_absolute_difference_in_changes_between_members_as_percent_of_their_mean_size": 11.1}}}]}